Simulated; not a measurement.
{"material": "amorphous SiO₂/largely crystalline HfO₂ with an oxide layer of Al", "family": "dipole layers between amorphous silica and largely crystalline hafnia", "design": {"dopant": "Al", "codopant": null, "share": 50}, "added_cations_1e14_per_cm2": {"Al": 7.26}, "method": "Learned potentials made this structure. NEP89 quenched the two films, and PET-MAD relaxed them, and then, with every mass set to 25 u, melted the middle of the stack at 5000 K, held it at 3200 K for 4.5 ps, cooled it to 1400 K in 9 ps and then to 100 K, and relaxed it. r²SCAN at 500 eV (PAW, Γ point, dipole correction) then relaxed it for up to 12 steps, towards 0.12 eV/Å. Atoms tagged 0 stayed where the potentials put them, and those tagged 2 moved as one body. The undoped stacks' and crystalline oxides' values were calculated beforehand in the DFT code, with the same PAW files. A threshold shift is the vacuum step of a blank, which is the same stack with a layer of HfO₂, less this stack's.", "check_against_measurements": "This method missed its check: for six elements, differences between mean shifts were 0.32 V off, where 0.25 was allowed and predicting no change gives 0.44. That supports a large change's direction, and not its size. The other quantities are unchecked. Measured with Al alone, in other stacks: +40 mV for each 10¹⁴/cm² (Suarez-Segovia et al., IEEE Electron Device Letters), and +0.12 V for 0.56 nm of its oxide (Zheng et al., IEEE Transactions on Electron Devices, 2022).", "limits": "There is no silicon channel, gate metal or fixed charge, and the layer was put at the interface by hand. The potentials have no explicit long-range electrostatics. PET-MAD's energies favour large dipoles more than r²SCAN's do, so it probably exaggerates differences between layers. The slab's free faces can set its gap. The melt's height is fixed by an assumed volume for each oxide, which the added thickness mostly repeats.", "note": "This is one small glass. Its step scatters from glass to glass by 0.6 to 1.2 V, depending on the layer, so only the mean of many is a prediction. A state's shares are as the DFT code divides it among the atoms, and another division would give other shares.", "zero_of_the_shifts": "The blank only adds HfO₂ to HfO₂, which should shift nothing, yet its vacuum step lies 0.26 ± 0.05 V from that of the stack with no layer, for an unknown cause. So the zero of these shifts is unsure by about that much, and those from the blank were mostly more negative than the measured ones.", "threshold_shift_of_all_cells_V": {"mean": 0.183, "standard_error": 0.08, "cells": 128, "mean_from_the_stack_with_no_layer": 0.448}, "r2SCAN": {"vacuum_step_hafnia_less_silica_eV": -2.432, "slab_gap_eV": 3.79, "highest_filled_state_shares": {"O": 0.96, "Si": 0.03, "Hf": 0.01, "Al": 0.01}, "lowest_empty_state_shares": {"O": 0.39, "Si": 0.0, "Hf": 0.61, "Al": 0.0}, "threshold_shift_V": 1.009, "largest_force_left_eV_per_angstrom": 0.115, "dopants": {"Al": {"effective_coordination_number": 4.15, "oxygen_bond_angstrom": 1.818, "share_of_its_oxygens_on_Si": 0.32, "share_of_its_oxygens_on_Hf": 0.71}}, "Si_O_Si_bridges": 41, "oxygens_on_one_Si": 14, "O_O_bonds": 0}, "structure_from_the_learned_potentials": {"cell_angstrom": [10.5, 10.5, 29.0], "elements": "O O Si O O O O O O Si Si O Si Si Si O O O Si O O O Si O O O Si Si O O Si O O O Si O Si O O Si O O O O O Si O Si O Si Si O O Si Si Si O O O O O Si O O O O Si Si O O O O Hf Hf O Hf O O Hf O Hf O O Hf Hf O Hf O Hf O O O O O O Hf O O O O O Hf O Hf O O Hf Hf O O Hf O O O O O O O O O Hf O O O O Hf O O Hf Hf Hf O O Hf O Hf Hf O O O O O Hf O O O Al O Al O Al Al Al Al O O O O O O O O Al Al", "tags": "10000100011111010100010000011110100100011101110110011100100100010010101011121212111122212122221111112211112121212221212212112212111122222222112211111111111111111111", "positions_angstrom": [[5.258, 4.091, 10.412], [2.27, 1.735, 8.626], [4.449, 5.534, 6.428], [8.019, 7.15, 5.436], [8.524, 3.012, 6.66], [8.691, 7.753, 11.897], [5.318, 6.712, 5.688], [0.569, 9.319, 8.876], [6.514, 10.289, 7.926], [1.889, 1.812, 10.25], [8.313, 9.12, 12.738], [3.021, 7.321, 10.09], [9.79, 6.572, 11.686], [9.853, 1.09, 13.24], [6.81, 8.898, 8.744], [9.273, 4.379, 14.946], [5.598, 1.404, 6.063], [8.304, 9.047, 9.375], [6.651, 0.181, 6.328], [6.735, 7.722, 7.634], [9.37, 0.597, 8.08], [4.304, 3.617, 12.861], [8.494, 4.187, 7.773], [1.124, 5.967, 8.552], [9.398, 8.479, 7.127], [2.342, 7.92, 7.405], [1.857, 1.486, 7.038], [10.44, 4.066, 10.177], [3.094, 2.691, 10.816], [10.296, 6.849, 15.624], [9.415, 6.001, 14.538], [7.057, 4.287, 8.473], [5.386, 5.494, 14.324], [2.818, 5.676, 6.334], [5.484, 4.293, 8.818], [4.523, 3.319, 15.531], [4.62, 2.615, 6.561], [8.17, 0.663, 5.891], [8.886, 5.684, 7.357], [3.908, 8.748, 10.048], [9.442, 10.297, 12.375], [3.975, 9.4, 11.551], [1.88, 10.378, 6.806], [1.798, 0.455, 11.149], [9.402, 5.186, 10.856], [1.64, 6.391, 10.066], [4.791, 5.529, 8.024], [5.231, 3.88, 14.158], [5.508, 8.608, 9.7], [1.972, 9.331, 8.04], [1.638, 6.504, 7.085], [9.222, 2.507, 12.88], [0.951, 1.002, 13.737], [6.429, 6.535, 14.967], [9.27, 1.555, 6.756], [6.573, 7.714, 6.014], [0.546, 7.26, 10.895], [0.367, 1.914, 6.479], [4.869, 4.063, 5.829], [5.306, 1.52, 11.551], [4.868, 2.918, 8.162], [9.285, 6.987, 6.474], [3.149, 9.836, 9.032], [7.872, 6.392, 14.233], [9.59, 3.572, 8.801], [6.321, 9.27, 5.541], [4.561, 2.949, 11.399], [9.541, 9.507, 8.383], [0.465, 2.566, 10.555], [3.066, 2.214, 6.241], [1.401, 4.856, 10.576], [0.346, 6.641, 6.083], [3.741, 2.5, 17.11], [8.512, 4.468, 19.507], [10.037, 0.285, 20.01], [3.146, 0.67, 22.027], [6.833, 0.059, 15.953], [8.395, 9.761, 21.548], [4.879, 9.838, 19.295], [6.644, 7.356, 23.561], [1.441, 4.642, 19.362], [6.754, 6.177, 16.504], [8.122, 2.682, 18.737], [0.851, 0.936, 15.9], [10.145, 5.917, 22.038], [3.141, 4.543, 23.512], [8.398, 3.252, 23.134], [9.255, 5.105, 17.723], [4.896, 8.504, 23.132], [6.632, 0.506, 19.586], [1.396, 7.033, 21.746], [4.894, 1.788, 21.741], [4.896, 7.035, 21.743], [3.143, 9.794, 23.495], [6.598, 5.456, 19.658], [6.816, 1.503, 17.63], [2.473, 8.04, 16.362], [4.445, 6.167, 18.145], [8.571, 0.183, 17.731], [10.432, 8.464, 19.094], [10.144, 7.355, 23.561], [3.145, 5.916, 22.038], [3.205, 0.411, 19.923], [9.997, 1.697, 18.62], [3.058, 8.486, 19.079], [10.355, 3.299, 19.702], [6.644, 5.92, 22.035], [2.423, 10.189, 12.881], [10.149, 2.103, 23.555], [7.719, 2.761, 16.221], [8.395, 8.507, 23.133], [6.632, 3.182, 13.837], [8.4, 4.512, 21.555], [1.399, 1.787, 21.736], [1.391, 9.759, 21.548], [5.176, 3.243, 18.442], [6.648, 9.799, 23.504], [3.205, 5.25, 20.025], [4.901, 9.76, 21.549], [10.15, 4.545, 23.512], [1.51, 9.718, 19.439], [3.145, 2.1, 23.561], [10.477, 9.615, 15.943], [10.052, 5.838, 19.929], [4.891, 4.509, 21.556], [4.895, 3.252, 23.136], [10.375, 2.538, 16.774], [6.646, 4.546, 23.506], [5.068, 9.669, 15.68], [6.302, 7.075, 18.171], [8.42, 9.323, 19.385], [2.28, 3.424, 18.069], [8.394, 7.036, 21.744], [10.147, 0.668, 22.028], [6.645, 2.106, 23.557], [1.396, 8.503, 23.132], [6.645, 0.67, 22.029], [3.148, 7.353, 23.564], [10.145, 9.797, 23.503], [8.397, 1.787, 21.741], [5.206, 8.706, 17.521], [8.372, 7.592, 18.246], [1.398, 3.252, 23.134], [1.396, 4.508, 21.553], [6.516, 8.492, 19.699], [5.744, 8.026, 14.918], [5.343, 10.444, 12.271], [2.766, 1.1, 15.943], [8.222, 2.855, 14.33], [4.319, 10.405, 13.825], [4.821, 4.746, 19.37], [2.931, 7.183, 17.826], [10.068, 6.832, 18.319], [8.627, 10.057, 15.661], [9.175, 1.079, 14.816], [10.242, 6.073, 13.158], [1.083, 0.56, 17.984], [8.437, 8.948, 14.337], [6.85, 9.651, 12.341], [1.591, 8.736, 13.795], [1.352, 6.292, 18.154], [4.879, 0.74, 17.531], [9.115, 3.797, 16.582], [1.006, 8.18, 15.382]]}, "structure_after_r2SCAN": {"cell_angstrom": [10.5, 10.5, 29.0], "elements": "O O Si O O O O O O Si Si O Si Si Si O O O Si O O O Si O O O Si Si O O Si O O O Si O Si O O Si O O O O O Si O Si O Si Si O O Si Si Si O O O O O Si O O O O Si Si O O O O Hf Hf O Hf O O Hf O Hf O O Hf Hf O Hf O Hf O O O O O O Hf O O O O O Hf O Hf O O Hf Hf O O Hf O O O O O O O O O Hf O O O O Hf O O Hf Hf Hf O O Hf O Hf Hf O O O O O Hf O O O Al O Al O Al Al Al Al O O O O O O O O Al Al", "tags": "10000100011111010100010000011110100100011101110110011100100100010010101011121212111122212122221111112211112121212221212212112212111122222222112211111111111111111111", "positions_angstrom": [[5.251, 4.104, 10.408], [2.27, 1.735, 8.626], [4.449, 5.534, 6.428], [8.019, 7.15, 5.436], [8.524, 3.012, 6.66], [8.723, 7.768, 11.811], [5.318, 6.712, 5.688], [0.569, 9.319, 8.876], [6.514, 10.289, 7.926], [1.887, 1.81, 10.232], [8.36, 9.146, 12.625], [3.056, 7.299, 10.073], [9.832, 6.598, 11.639], [9.89, 1.134, 13.097], [6.81, 8.898, 8.744], [9.337, 4.4, 14.822], [5.598, 1.404, 6.063], [8.304, 9.048, 9.374], [6.651, 0.181, 6.328], [6.735, 7.722, 7.634], [9.37, 0.597, 8.08], [4.287, 3.625, 12.826], [8.494, 4.187, 7.773], [1.124, 5.967, 8.552], [9.398, 8.479, 7.127], [2.342, 7.92, 7.405], [1.857, 1.486, 7.038], [10.452, 4.063, 10.169], [3.083, 2.69, 10.813], [10.31, 6.873, 15.6], [9.465, 6.032, 14.463], [7.057, 4.287, 8.473], [5.414, 5.549, 14.187], [2.818, 5.676, 6.334], [5.484, 4.293, 8.818], [4.624, 3.36, 15.452], [4.62, 2.615, 6.561], [8.17, 0.663, 5.891], [8.886, 5.684, 7.357], [3.914, 8.737, 10.024], [9.475, 10.33, 12.253], [3.991, 9.403, 11.521], [1.88, 10.378, 6.806], [1.801, 0.442, 11.102], [9.434, 5.19, 10.862], [1.671, 6.378, 10.049], [4.791, 5.529, 8.024], [5.274, 3.932, 14.06], [5.512, 8.602, 9.695], [1.972, 9.331, 8.04], [1.638, 6.504, 7.085], [9.23, 2.538, 12.749], [0.982, 1.073, 13.607], [6.488, 6.567, 14.814], [9.27, 1.555, 6.756], [6.573, 7.714, 6.014], [0.586, 7.273, 10.85], [0.367, 1.914, 6.479], [4.869, 4.063, 5.829], [5.302, 1.528, 11.514], [4.868, 2.918, 8.162], [9.285, 6.987, 6.474], [3.149, 9.836, 9.032], [7.932, 6.402, 14.092], [9.59, 3.572, 8.801], [6.321, 9.27, 5.541], [4.555, 2.953, 11.368], [9.541, 9.507, 8.383], [0.469, 2.562, 10.555], [3.066, 2.214, 6.241], [1.424, 4.847, 10.565], [0.346, 6.641, 6.083], [3.804, 2.447, 16.946], [8.604, 4.422, 19.35], [10.135, 0.21, 19.843], [3.244, 0.569, 21.862], [6.906, 0.079, 15.828], [8.494, 9.661, 21.383], [4.965, 9.771, 19.136], [6.742, 7.256, 23.396], [1.526, 4.58, 19.204], [6.829, 6.184, 16.344], [8.201, 2.642, 18.604], [0.895, 0.947, 15.741], [10.243, 5.817, 21.873], [3.24, 4.443, 23.346], [8.497, 3.152, 22.969], [9.337, 5.07, 17.573], [4.995, 8.404, 22.967], [6.715, 0.448, 19.422], [1.495, 6.933, 21.58], [4.992, 1.688, 21.576], [4.994, 6.935, 21.578], [3.242, 9.693, 23.33], [6.674, 5.383, 19.502], [6.862, 1.518, 17.498], [2.505, 8.019, 16.255], [4.527, 6.094, 17.978], [8.651, 0.164, 17.58], [10.533, 8.408, 18.87], [10.242, 7.255, 23.396], [3.244, 5.816, 21.873], [3.295, 0.337, 19.761], [10.071, 1.644, 18.471], [3.141, 8.412, 18.93], [10.432, 3.246, 19.547], [6.743, 5.819, 21.87], [2.484, 10.244, 12.825], [10.248, 2.002, 23.389], [7.787, 2.767, 16.09], [8.494, 8.407, 22.968], [6.676, 3.256, 13.713], [8.499, 4.411, 21.39], [1.498, 1.687, 21.571], [1.489, 9.659, 21.382], [5.292, 3.15, 18.281], [6.746, 9.699, 23.339], [3.305, 5.174, 19.86], [4.999, 9.66, 21.384], [10.248, 4.445, 23.347], [1.597, 9.664, 19.255], [3.244, 1.999, 23.396], [10.526, 9.631, 15.811], [10.15, 5.788, 19.764], [4.989, 4.409, 21.39], [4.993, 3.152, 22.971], [10.451, 2.531, 16.645], [6.744, 4.446, 23.341], [5.147, 9.686, 15.566], [6.374, 7.025, 18.03], [8.51, 9.266, 19.206], [2.372, 3.355, 17.938], [8.492, 6.936, 21.579], [10.246, 0.568, 21.863], [6.744, 2.005, 23.392], [1.494, 8.403, 22.967], [6.744, 0.57, 21.864], [3.246, 7.253, 23.399], [10.243, 9.697, 23.338], [8.495, 1.687, 21.576], [5.289, 8.649, 17.38], [8.447, 7.53, 18.111], [1.496, 3.152, 22.969], [1.494, 4.408, 21.388], [6.602, 8.439, 19.552], [5.826, 8.059, 14.768], [5.379, 10.442, 12.192], [2.812, 1.125, 15.734], [8.254, 2.892, 14.2], [4.403, 10.428, 13.76], [4.91, 4.671, 19.186], [3.01, 7.117, 17.673], [10.153, 6.768, 18.106], [8.688, 10.084, 15.531], [9.224, 1.105, 14.683], [10.339, 6.169, 13.121], [1.177, 0.534, 17.826], [8.502, 8.967, 14.222], [6.895, 9.672, 12.237], [1.635, 8.801, 13.722], [1.447, 6.208, 17.99], [4.922, 0.681, 17.36], [9.198, 3.773, 16.436], [1.044, 8.195, 15.28]]}, "run_times": ["melt and quench of 2 cells with the learned potential PET-MAD, 64 runs (164 atoms): 2,243 to 5,578 s each on 4 vCPUs (AMD EPYC, Intel Xeon).", "r²SCAN relaxation, 128 runs (164 atoms): 92 to 671 s each on 16 vCPUs (AMD EPYC, Intel Xeon).", "HSE06 single point, 4 runs (164 atoms): 344 to 856 s each on 16 vCPUs (AMD EPYC, Intel Xeon)."]}